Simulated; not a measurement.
{"formula": "WMoRh2", "space_group": "Pmm2", "property": "optical response and colour of a metal", "method": {"name": "r²SCAN", "program": "dft", "known_error": "In our tests on 21 metals, its reflectance near 633 nm missed the measured one by 4 percentage points in the median, but by 19 to 28 in copper, TiN and AuAl₂, and in an earlier test by 38 in VN."}, "notes": ["The spectrum is that of independent particles, without local fields or spin–orbit coupling. The free electrons' damping isn't calculated, but taken as 0.1 eV. The transitions between bands are smeared by 0.1 eV, and their lifetimes, which would smooth peaks and dips, are left out.", "A reflectance is a flat surface's at normal incidence, and the colour is that of its mirror reflection in daylight. They and ε are means over polarisations. The film is free-standing and has that mean ε, and the sunlight is AM1.5G. The sphere is far smaller than the wavelength, and a value for a range is a mean over photon energy. The dip is the lowest clear local minimum from 390 to 750 nm, and its place is only rough.", "The lowest plasmon is taken as the first energy at which ε₁ rises through zero with an ε₂ under 2, or under 5 if that zero is sharp. The strongest peak of energy loss can lie far higher. Over 8 eV ε₁ often grazes zero, so the plasmon can be many eV wide, and another zero could have counted. Its energy hasn't been tested against measurement."], "values": {"unscreened_plasma_energy_of_free_electrons_eV": 6.74, "least_unscreened_plasma_energy_over_polarisations_eV": 6.21, "polarisation_of_plasmon_and_onset": "along a", "lowest_plasmon_eV": 10.58, "interband_onset_eV": null, "reflectance_percent": {"450 nm": 62, "550 nm": 59, "633 nm": 56, "650 nm": 56}, "permittivity_at_633_nm": {"ε1": 8.4, "ε2": 28}, "dip_in_reflectance": {"wavelength_nm": 650, "reflectance_percent": 56}, "interband_ε2": {"0.5 eV": 37, "0.75 eV": 33, "1 eV": 32, "1.25 eV": 33, "1.5 eV": 34, "2 eV": 29, "3 eV": 29, "5 eV": 12}, "colour_CIELAB": {"L*": 81, "a*": 0, "b*": -3, "C*": 3}, "sunlight_absorbed_by_an_opaque_piece_percent": 36, "daylight_through_a_10_nm_film_percent": 13, "width_of_hyperbolic_range_eV": 0.0, "absorption_of_a_small_sphere_in_water_um2_per_um3": {"400 to 700 nm": 7.4, "700 to 1350 nm": 4.3}, "mean_interband_ε2_from_800_to_2500_nm": 33}, "structure": {"cell": {"a": 2.739, "b": 4.417, "c": 4.809}, "sites": [["W", "1a", 0, 0, 0], ["Mo", "1b", 0, 0.5, 0.3437], ["Rh", "1c", 0.5, 0, 0.4967], ["Rh", "1d", 0.5, 0.5, 0.8449]], "relaxed_in": "r²SCAN", "starting_structure": "a calculated one from the Open Quantum Materials Database"}, "ground_state": {"method": "r²SCAN", "program": "dft", "energy_above_hull_meV_per_atom": 28, "magnetic_order": "none"}, "notes_on_the_results": {"notes": ["The free electrons' plasma energy is 6.74 eV (7.5 along a, 6.2 along b and 6.4 along c). The plasmon is given for light polarised along a, where the crystal conducts best. That polarisation's ε₁ first rises through zero at 1.15 eV, but with an ε₂ of 38 that is too damped to count as a plasmon. The lowest zero that is sharp, or has little loss, is the plasmon at 10.58 eV.", "Up to 8 eV, the mean ε₂ of the transitions between bands has a local peak of 35 at 2.7 eV. For light polarised along a, the ε₂ of the transitions between bands is already over 1 at 0.3 eV, the lowest energy that is looked at, so no onset is given. A clear window, in which it stays under 1 just above the plasmon, is looked for only where the plasmon lies under 5 eV.", "At 633 nm, by axis, ε is −0.74 + 33i along a, 10 + 32i along b and 16 + 20i along c. Depending on the polarisation, it reflects 62% along a, 57% along b and 49% along c, a contrast of 13 points.", "The absorption of a small sphere of it in water has no strong, clear peak between 0.5 and 5 eV, but rises to 37 μm² per μm³ by 5 eV. The sphere's plasmon needs ε₁ near −3.5 and a small ε₂.", "From 1.15 eV to 2.28 eV, ε₁ is negative for one polarisation and positive for another, and that is the widest of several such stretches. But to count as hyperbolic it has to be larger in size than ε₂ in both, and no such range is 0.05 eV wide. Within that stretch it comes nearest at 1.64 eV, where ε is −7.4 + 41i along a, 1.2 + 31i along b and 8.3 + 19i along c."]}, "run_times": {"this_property": ["r²SCAN single point with independent-particle optics (4 atoms, 1,008 k-points, 504-point k-mesh for the optics, 72 bands, k·p interpolation between the k-points): 86 s on 4 vCPUs (AMD EPYC)."]}}